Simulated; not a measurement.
{"formula": "NaMgSb", "space_group": "P4/nmm", "property": "electronic permittivity and Born charges", "method": {"name": "HSE06 perturbation theory, with the ions held, on the structure from r²SCAN+rVV10", "program": "dft", "known_error": "In our tests of HSE06 on 19 crystals without moments, the electronic permittivity was typically 2% from the measured one, and at worst 35% too low."}, "notes": ["The indices and the reflectance, at normal incidence, hold well below the gap and above the vibrations, and the polarisability is by Clausius and Mossotti's relation. A single permittivity is a mean over directions, and the single index and the reflectance follow from the mean electronic permittivity. The principal indices are listed lowest first, and the birefringence is their spread.", "Tensors have x along a and y in the plane of a and b, and a Born tensor is that of the atom at its site's listed position, with a row for each direction of the field.", "The structure's stability wasn't tested in HSE06.", "The values leave out spin–orbit coupling.", "The remaining notes are on the crystal's structure and ground state.", "The gap in r²SCAN+rVV10 is typically 20 to 30% too narrow, by our tests.", "With spin–orbit coupling a gap in r²SCAN+rVV10 is usually too narrow, so it needn't be nearer the real one than the gap without."], "caution": "Some of these results are doubtful; see the notes after them.", "values": {"electronic_permittivity": 7.88, "refractive_index": 2.81, "principal_refractive_indices": [2.608, 2.901, 2.901], "birefringence": 0.293, "reflectance_below_the_gap": 0.225, "electronic_polarisability_Å3_per_formula_unit": 13.5, "electronic_permittivity_tensor": [[8.41, 0, 0], [0, 8.41, 0], [0, 0, 6.8]], "born_charges_e": [{"site": "Na", "mean": 1.36, "tensor": [[1.27, 0, 0], [0, 1.27, 0], [0, 0, 1.53]]}, {"site": "Mg", "mean": 1.38, "tensor": [[1.76, 0, 0], [0, 1.76, 0], [0, 0, 0.62]]}, {"site": "Sb", "mean": -2.74, "tensor": [[-3.03, 0, 0], [0, -3.03, 0], [0, 0, -2.15]]}]}, "structure": {"origin_choice": 2, "cell": {"a": 4.624, "c": 7.598}, "sites": [["Na", "2c", 0.25, 0.25, 0.3586], ["Mg", "2a", 0.75, 0.25, 0], ["Sb", "2c", 0.25, 0.25, 0.7736]], "relaxed_in": "r²SCAN+rVV10", "starting_structure": "a measured one from the Crystallography Open Database"}, "ground_state": {"method": "r²SCAN+rVV10", "program": "dft", "energy_above_hull_meV_per_atom": 0, "magnetic_order": "none"}, "notes_on_the_results": {"notes": ["Where the gap without exact exchange is narrow or closed, as it is here, HSE06's electronic permittivity can be far off."]}, "run_times": {"this_property": ["HSE06 single point (6 atoms, 36 k-points): 13 s on 16 vCPUs (Intel Xeon).", "HSE06 DFPT permittivity and Born charges with their ground state (6 atoms, 36 k-points, 1,152-point k-mesh for the field's response in a reduced basis, 1,568-point k-mesh for the sum of the electric susceptibility, 18-point k-mesh for the exact exchange in that response): 12 min on 16 vCPUs (Intel Xeon).", "Together these used 3.1 vCPU-hours."]}}